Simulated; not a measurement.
{"formula": "NH4CsF2", "space_group": "Pnma", "property": "point defect", "of": {"defect": "H vacancy", "site": ["H", "8d", 0.1698, 0.545, 0.4361]}, "method": {"name": "HSE06 supercell at one k-point, with the atoms held where r²SCAN left them after a search in PBEsol, and corrected for its size", "program": "VASP 6.6.1, with our DFT code for the band gap and the permittivities, and pydefect 0.10.1 for the correction"}, "notes": ["Only the nearest neighbours are listed, so longer bonds may be left out.", "The remaining notes are on the crystal's structure and ground state.", "The gap in r²SCAN is typically 20 to 30% too narrow, by our tests."], "caution": "Some of these results are doubtful; see the notes after them.", "values": {"host_band_gap_eV": 7.72, "stable_charges": [1, -1], "further_charges_may_be_stable": true, "transition_levels": [{"charges": "+1/-1", "above_valence_band_eV": 3.2, "below_conduction_band_eV": 4.52}]}, "structure": {"cell": {"a": 7.189, "b": 4.139, "c": 13.622}, "sites": [["Cs", "4c", 0.1084, 0.25, 0.1444], ["N", "4c", 0.3574, 0.25, 0.8934], ["H", "4c", 0.2658, 0.25, 0.8331], ["H", "4c", 0.4895, 0.25, 0.8639], ["H", "8d", 0.1698, 0.545, 0.4361], ["F", "4c", 0.1365, 0.25, 0.7398], ["F", "4c", 0.2593, 0.25, 0.4984]], "relaxed_in": "r²SCAN", "starting_structure": "a calculated one from the Materials Project"}, "ground_state": {"method": "r²SCAN", "program": "our DFT code", "energy_above_hull_meV_per_atom": 0, "magnetic_order": "none"}, "notes_on_the_results": {"notes": ["Charges from +1 to −1 were calculated, in a supercell of 128 atoms whose images lie 11.0 Å apart. There, at one mean-value k-point, away from Γ, VASP relaxed eight defect structures with PBEsol, and then, with r²SCAN, the best at each charge that the defect held. A relaxation stops, often at its first step in the second functional, once it is predicted to gain under 4 meV more in the first or 8 meV in the second, and that gain is counted. One that runs out of steps may have up to 50 meV left. The size correction (after Kumagai and Oba) uses a static permittivity of 6.5 to 9.2 by axis. Of three sites it is on the one that is lowest at a charge of −1, by 0.00 and 0.07 eV in PBEsol. Its other charges were started only there, and on another site its levels may differ.", "VASP then ran HSE06 on three of the defect's structures and on the perfect cell, with the atoms held. Those are the states that were stable in r²SCAN or might become so, and the hybrid hasn't tested any other charge. The valence-band top is the perfect cell's highest level, moved by r²SCAN's step from its k-point to the true top, and the gap of 7.7 eV is HSE06's by our DFT code.", "As the Fermi level rises through the gap, the defect's charge goes from +1 to −1. (+1/−1) lies 3.20 eV above the valence-band top and 4.52 eV below the conduction-band bottom. It takes more than one electron at once, but there the charge 0 lies 0.03 eV higher, so near that a negative U isn't shown.", "Counting from the valence-band top, the study from r²SCAN's energies, in the same gap, has (+1/0) at 2.94 eV; (0/−1) at 3.25 eV.", "At a charge of −1, its nearest N (at first 1.05 Å away) moves about 0.15 Å outwards. At a charge of +1, one F atom nearby moves 1.3 Å, into the empty site, and then has 1 N at 1.45 Å.", "At a charge of +1, HSE06 leaves a force of 1.0 eV/Å, net of any in the perfect cell, on an atom, so that state might gain up to some tenths of an eV by relaxing.", "HSE06 often makes so wide a gap too narrow, by a few tenths of an eV or, in the widest, by over 2 eV, so levels may lie further from one edge or both than is given, and one just inside the true gap may be missed."], "on_the_method": {"known_error": "This sort of defect wasn't checked systematically, but donors' levels deeper than 0.1 eV were 0.3 eV from measured ones on average, and anion vacancies' 0.5 eV."}}, "run_times": {"this_property": ["Our DFT code, r²SCAN single point (32 atoms, 24 k-points): 13 s on 4 vCPUs (AMD EPYC).", "Our DFT code, r²SCAN single point (32 atoms, 96 k-points): 8 s on 16 vCPUs (AMD EPYC).", "Our DFT code, HSE06 single point with band energies (32 atoms, 18 k-points, bands at 1 k-point): 39 s on 16 vCPUs (AMD EPYC).", "Our DFT code, r²SCAN single point with band energies (32 atoms, 48 k-points, bands at 4 k-points): 22 s on 4 vCPUs (AMD EPYC).", "Our DFT code, r²SCAN DFPT Γ-point phonons, permittivity and Born charges with their ground state (32 atoms, 24 k-points, further k-points of its own for the field's response): 57 s on 16 vCPUs (AMD EPYC).", "pydefect, finite-size charge corrections, 9 runs: 2 to 3 s each on 4 vCPUs (AMD EPYC), summing to 23 s.", "Its runs, timed or not, include those on the perfect crystal, and the semilocal search for the defect's structures."]}}